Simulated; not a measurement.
{"formula": "Na2ReCl6", "space_group": "R-3", "property": "magnetic ground state among collinear orders", "method": {"name": "r²SCAN+rVV10", "program": "dft", "known_error": "On insulators without a U in our tests, it told rightly whether a magnet has a net moment or is an antiferromagnet in 124 of 135, missed measured ordered moments by 0.4 μB on average, and gave an order to 9 of 22 that really have none. Its competing phases and elements may have used any of our builds. Put on one zero, their energies agreed within 0.13 meV per atom in nine of ten, but about one magnetic run in fifty ended in another state."}, "notes": ["The moments are spins alone, and a site's is that within a sphere whose radius is about 0.4 of its atom's shortest bond. That holds only a third to three quarters of a 4d or 5d ion's spin.", "The values with spin–orbit coupling rest on a further run, with no atom moved and the spins started along c. All the others leave it out.", "Without a U, the gap in r²SCAN+rVV10 of a compound with moments on an open d shell can be several times too narrow.", "With spin–orbit coupling a gap in r²SCAN+rVV10 is usually too narrow, so it needn't be nearer the real one than the gap without.", "The magnetic orders were compared without spin–orbit coupling, which is strong on Re, and can change which is lowest."], "caution": "Some of these results are doubtful; see the notes after them.", "values": {"magnetic_order": "antiferromagnetic", "kind_of_order_is_decided_in_this_method": true, "net_moment_μB_per_formula_unit": 0.0, "site_moments_μB": {"Re": [1.84, -1.84], "Cl": [0.05, -0.05]}, "with_spin_orbit": {"sizes_of_spin_moments_μB": {"Re": 1.8}}, "without_it_on_the_same_k_points": {"sizes_of_spin_moments_μB": {"Re": 1.84}}, "list_of_orders": [{"order": "the ground state's order (spins opposed in 2/3 of the Re–Re pairs at 6.69 Å and 2/3 at 6.78 Å)", "energy_meV_per_magnetic_atom": -7.1}, {"order": "spins opposed in 2/3 of the Re–Re pairs at 6.69 Å and 1/3 at 6.78 Å", "energy_meV_per_magnetic_atom": -5.8}, {"order": "spins opposed in none of the Re–Re pairs at 6.69 Å and all at 6.78 Å", "energy_meV_per_magnetic_atom": -4.1}, {"order": "parallel spins", "energy_meV_per_magnetic_atom": 0}]}, "structure": {"cell": {"a": 6.692, "c": 16.717}, "sites": [["Na", "6c", 0, 0, 0.3121], ["Re", "3a", 0, 0, 0], ["Cl", "18f", -0.0361, 0.2695, 0.9183]], "relaxed_in": "r²SCAN+rVV10", "starting_structure": "a calculated one, made by putting other elements into a structure from the Materials Project or the Crystallography Open Database and relaxing it with the learned potential PET-OMat"}, "ground_state": {"method": "r²SCAN+rVV10", "program": "dft", "energy_above_hull_meV_per_atom": 12}, "notes_on_the_results": {"notes": ["By their coarse meshes of k-points, the list's energies can be several meV off.", "The crystal lies 12 meV per atom above another structure of this formula, one from Alexandria in space group P2_1/c.", "Spins are opposed in 2/3 of the Re–Re pairs at 6.69 Å and in 2/3 at 6.78 Å. The spins form alternating (012) layers, 4.8 Å apart. With its spins parallel, the net moment is 3.00 μB per formula unit, which counts the spin outside the spheres too.", "This is the lowest state found from nine collinear starts. The list's distances and energies, per Re, are from rougher runs with fewer k-points, on the structure relaxed from parallel spins. With the two compared states relaxed and with the full k-points, this state lies 7.2 meV per Re below parallel spins. The list leaves out the state without moments, which lies at +1433."]}}